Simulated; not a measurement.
{"material": "HfO2 with uncompensated vacancies on 3.12% of the O sites, as a (001) film at -2% biaxial strain", "series": ["HfO2 with n uncompensated anion vacancies, in a cell of 32 formula units, as a (001) film at -2% strain: the number n changes", "Fluorite oxides with 2 uncompensated anion vacancies, in a cell of 32 formula units, as a (001) film at -2% strain: the host changes", "HfO2 with 2 uncompensated anion vacancies, in a cell of 32 formula units, as a (001) film: the strain changes"], "method": "Plane-wave PAW DFT in our DFT code, with static nuclei, in a neutral periodic cell of 32 formula units, Hf32O62. Structures were searched with the learned potential PET-MAD, which also proposed the steps, and relaxed on r²SCAN+rVV10's forces at the k-point (¼, ¼, ¼). Values in r²SCAN, PBEsol and LDA are each relaxed again in that functional, on its own lattice, and HSE06's are single points on the r²SCAN+rVV10 structures. Energies, gaps and charges are taken on four k-points that include Γ, after a search for lower electronic states, which also tries spin in the main method, and in the others if the gap is narrow. A gap is between the last filled and the first empty level there, a defect's included. The smooth cutoff is centred at 570 eV, or 510 eV in HSE06. The film is a bulk cell with no surfaces, whose plane is held at this strain from the same composition's stress-free polar phase (positive is tensile). It can stretch and shear out of that plane. The polar phase's long axis is a, its polar and spacer layers alternate along b, and its polar axis is c. Space groups are those of the pure oxides. The starting state was tested for a plateau by relaxing its atoms further, towards 0.001 eV/Å, and then its cell if they moved, and any fall of over 0.5 meV per formula unit was kept. The reversed states and any minimum on a route weren't tested so. Coordinations are Hoppe's effective ones, with their weighted bond lengths. The dopants' and vacancies' sites aren't searched again in the reversed state, so it can differ in energy. Uniform reversal is a climbing elastic band on which the rows of anions along c are held in step, as is the ions' net shift along a and b. The atoms are otherwise free. A barrier is its top over the starting state. That top wasn't tested for a second unstable direction, so a lower way may lie beside it. The polarisation is half the charge that a reversal moves along c, by Berry phases. Those phases, and the images' and the reversed state's energies, are at (¼, ¼, ¼). The steepest slope is the field along c at which the band's own path would run downhill throughout. Nothing is relaxed in a field, so it only estimates the intrinsic coercive field. Real films switch by nuclei and moving walls, at lower fields. The free path holds no atoms, and its barrier depends on the cell's size. It was searched with PET-MAD, on which its way between the saddles rests. The other methods have only the saddle that is highest in the main one. PET-MAD would relax an uncompensated vacancy as a charged one, so it searched with those filled, and DFT refined the summits with them empty. So a path that begins at such a vacancy wasn't looked for.", "known_errors": ["The checks against measurements give mean differences, for r²SCAN+rVV10 unless another method is named. Our marks were set beforehand. A value's is in brackets, and changes between compositions or stresses have to be within 50% of their size, with 80% going the right way.", "The polarisation by the tetragonal route, against spontaneous ones inferred from Y-doped HfO2 films: 12% off on 3 values (mark 20%). This met our marks.", "That polarisation, against √3 times the remanent one of (111) HfO2 films with Ce, Y or Zr: 2.1 times as large on 5 values (mark 20%); the changes are 46% off; 2 of 2 go the right way. This missed our marks. A remanent value counts only the part of a film that is polar and switches.", "The steepest slope of a uniform reversal's energy against its polarisation, on the route where it's least, against the coercive fields along c of (111) HfO2 films with Ce, Y or Zr: 7.7 times as large on 5 values (mark 50%). This missed our marks. Films switch by nuclei and moving walls.", "Barriers have no measured values. Other dopants weren't checked, nor the effects of vacancies or strain.", "VASP's r²SCAN+rVV10 differs by 4% on 22 barriers (of 74 meV per formula unit on average).", "In undoped crystals, on 24 barriers (of 106 meV per formula unit on average), the differences from the RPA are 5% for r²SCAN+rVV10, 7% for r²SCAN, 5% for PBEsol, 9% for LDA and 12% for HSE06.", "The free path is searched twice, the second time harder, and the lower sound one is kept. ", "Our DFT code warns that the Berry phases' mesh is coarse, but 2×2×4 k-points changed 15 polarisations by 0.3% at most.", "Another quasi-random arrangement of the dopants changed 48 uniform barriers by 11% on average, and 37 meV per formula unit at most."], "starting_state": {"r²SCAN+rVV10": {"a_b_c_A": [5.126, 4.915, 5.094], "volume_per_cation_site_A3": 32.08, "by_element": {"Hf": {"coordination": 6.6, "bond_A": 2.112, "bader_charge_e": 2.64}, "O": {"coordination": 3.4, "bond_A": 2.111, "bader_charge_e": -1.36}}, "mean_anion_shifts_from_fluorite_A": {"tetragonal_along_a": 0.35, "polar_along_c": 0.313, "antipolar_along_c": 0.312}, "mean_stress_in_the_plane_GPa": -10.3}, "gap_eV": {"r²SCAN+rVV10": 1.66, "HSE06": 2.25}}, "uniform_reversal": {"by the tetragonal structure": {"motion": "The threefold oxygens go back through their fluorite sites, and the same layers end polar.", "barrier_meV_per_formula_unit": {"r²SCAN+rVV10": 82.1, "r²SCAN": 80.9, "PBEsol": 76.2, "LDA": 73.8, "HSE06": 73.6}, "polarisation_uC_per_cm2": {"r²SCAN+rVV10": 60.9, "r²SCAN": 59.3, "PBEsol": 61.2, "LDA": 63.2}, "steepest_slope_as_a_field_there_and_back_MV_per_cm": {"r²SCAN+rVV10": [19.6, 19.5], "r²SCAN": [19.4, 19.4], "PBEsol": [18.6, 18.1], "LDA": [18.8, 18.8]}, "reversed_state's_energy_meV_per_formula_unit": {"r²SCAN+rVV10": 0.0, "r²SCAN": 0.0, "PBEsol": 0.0, "LDA": 0.0}, "r²SCAN+rVV10": {"tetragonal_minimum": "yes", "anions'_mean_travel_against_the_cations_A": 0.625, "effective_charge_of_an_anion_over_that_travel_e": -2.01, "images": {"charge_switched_uC_per_cm2": [0.0, 7.4, 15.0, 23.9, 34.5, 45.8, 61.0, 76.1, 87.2, 98.0, 106.8, 114.4, 121.7], "energy_meV_per_formula_unit": [0.0, 11.6, 40.0, 69.6, 82.1, 74.9, 67.2, 74.9, 82.1, 69.4, 39.5, 11.5, 0.0], "largest_force_left_eV_per_A": 0.07}}, "top": {"r²SCAN+rVV10": {"a_b_c_A": [5.126, 4.915, 5.105], "volume_per_cation_site_A3": 32.15, "by_element": {"Hf": {"coordination": 6.3, "bond_A": 2.113, "bader_charge_e": 2.65}, "O": {"coordination": 3.3, "bond_A": 2.113, "bader_charge_e": -1.37}}, "mean_anion_shifts_from_fluorite_A": {"tetragonal_along_a": 0.273, "polar_along_c": 0.122, "antipolar_along_c": 0.083}, "mean_stress_in_the_plane_GPa": -10.3}, "gap_eV": {"r²SCAN+rVV10": 1.68, "HSE06": 2.28}}}, "with the layers changing roles": {"motion": "The spacer layers turn polar as the polar ones turn into spacers. Halfway is the Pbcn structure, or the tetragonal one where the antipolar shift vanishes.", "barrier_meV_per_formula_unit": {"r²SCAN+rVV10": 83.1, "r²SCAN": 82.0, "PBEsol": 77.1, "LDA": 74.6, "HSE06": 74.5}, "polarisation_uC_per_cm2": {"r²SCAN+rVV10": 60.5, "r²SCAN": 58.9, "PBEsol": 60.9, "LDA": 62.9}, "steepest_slope_as_a_field_there_and_back_MV_per_cm": {"r²SCAN+rVV10": [19.9, 16.5], "r²SCAN": [19.6, 16.2], "PBEsol": [19.0, 15.8], "LDA": [19.0, 15.7]}, "reversed_state's_energy_meV_per_formula_unit": {"r²SCAN+rVV10": 11.1, "r²SCAN": 11.2, "PBEsol": 9.8, "LDA": 8.2}, "antipolar_shift_near_halfway_A": {"r²SCAN+rVV10": 0.0, "r²SCAN": 0.0, "PBEsol": 0.0, "LDA": 0.0}, "r²SCAN+rVV10": {"anions'_mean_travel_against_the_cations_A": 0.601, "effective_charge_of_an_anion_over_that_travel_e": -2.08, "images": {"charge_switched_uC_per_cm2": [0.0, 9.6, 20.5, 34.7, 43.2, 52.1, 61.6, 70.6, 78.7, 85.8, 99.7, 110.7, 121.0], "energy_meV_per_formula_unit": [0.0, 18.6, 60.2, 83.0, 78.5, 71.3, 69.0, 72.0, 78.1, 81.0, 63.3, 28.5, 11.1], "largest_force_left_eV_per_A": 0.05}}, "top": {"r²SCAN+rVV10": {"a_b_c_A": [5.126, 4.915, 5.104], "angles_deg": [90.1, 90.1, 90.0], "volume_per_cation_site_A3": 32.14, "by_element": {"Hf": {"coordination": 6.3, "bond_A": 2.113, "bader_charge_e": 2.65}, "O": {"coordination": 3.3, "bond_A": 2.113, "bader_charge_e": -1.37}}, "mean_anion_shifts_from_fluorite_A": {"tetragonal_along_a": 0.273, "polar_along_c": 0.121, "antipolar_along_c": 0.082}, "mean_stress_in_the_plane_GPa": -10.3}, "gap_eV": {"r²SCAN+rVV10": 1.7, "HSE06": 2.29}}}, "across the cation planes": {"motion": "The threefold oxygens go on through a plane of cations, by the Pbcm structure. That moves charge the opposite way to the other two routes.", "barrier_meV_per_formula_unit": {"r²SCAN+rVV10": 135.2, "r²SCAN": 148.2, "PBEsol": 133.2, "LDA": 129.1, "HSE06": 157.8}, "polarisation_uC_per_cm2": {"r²SCAN+rVV10": 66.3, "r²SCAN": 67.2, "PBEsol": 66.0, "LDA": 66.2}, "steepest_slope_as_a_field_there_and_back_MV_per_cm": {"r²SCAN+rVV10": [20.1, 20.1], "r²SCAN": [21.5, 21.2], "PBEsol": [20.7, 20.6], "LDA": [21.2, 21.1]}, "reversed_state's_energy_meV_per_formula_unit": {"r²SCAN+rVV10": 0.0, "r²SCAN": 0.0, "PBEsol": 0.0, "LDA": 0.0}, "r²SCAN+rVV10": {"anions'_mean_travel_against_the_cations_A": 0.689, "effective_charge_of_an_anion_over_that_travel_e": -1.99, "images": {"charge_switched_uC_per_cm2": [0.0, 7.7, 19.4, 35.5, 53.7, 66.5, 78.8, 97.3, 112.8, 124.9, 132.6], "energy_meV_per_formula_unit": [0.0, 9.7, 47.3, 108.3, 135.2, 127.8, 134.9, 107.3, 49.0, 10.0, 0.0], "largest_force_left_eV_per_A": 0.06}}, "top": {"r²SCAN+rVV10": {"a_b_c_A": [5.126, 4.915, 5.021], "volume_per_cation_site_A3": 31.62, "by_element": {"Hf": {"coordination": 6.1, "bond_A": 2.107, "bader_charge_e": 2.63}, "O": {"coordination": 3.2, "bond_A": 2.099, "bader_charge_e": -1.36}}, "mean_anion_shifts_from_fluorite_A": {"tetragonal_along_a": 0.405, "polar_along_c": 0.587, "antipolar_along_c": 0.595}, "mean_stress_in_the_plane_GPa": -6.6}, "gap_eV": {"r²SCAN+rVV10": 2.11, "HSE06": 2.74}}}}, "easiest_uniform_route": {"r²SCAN+rVV10": "by the tetragonal structure or with the layers changing roles (within 2 meV)", "r²SCAN": "by the tetragonal structure or with the layers changing roles (within 2 meV)", "PBEsol": "by the tetragonal structure or with the layers changing roles (within 2 meV)", "LDA": "by the tetragonal structure or with the layers changing roles (within 2 meV)", "HSE06": "by the tetragonal structure or with the layers changing roles (within 2 meV)"}, "lowest_free_path_found": {"search": "PET-MAD relaxed 14 paths, towards 3 reversed states. The one that was kept, by its r²SCAN+rVV10 top, began as the route across the cation planes, taken by single rows of oxygen. It has 8 high summits in PET-MAD, of which r²SCAN+rVV10 refined 4.", "barrier_meV_per_formula_unit": {"r²SCAN+rVV10": 33.8, "r²SCAN": 34.7, "PBEsol": 32.3, "LDA": 33.7, "HSE06": 36.8}, "PET-MAD": {"deepest_well_on_the_way_under_both_polar_states_meV_per_formula_unit": 32}, "r²SCAN+rVV10": {"barrier_eV_per_cell": 1.08, "barrier_over_the_lowest_uniform_one": 0.41, "rows_of_oxygen_at_the_top": {"under a fifth of the way": 0, "on their way": 1, "over four fifths of the way": 7}}, "top": {"r²SCAN+rVV10": {"a_b_c_A": [5.126, 4.915, 5.098], "angles_deg": [91.3, 90.1, 90.0], "volume_per_cation_site_A3": 32.1, "by_element": {"Hf": {"coordination": 6.4, "bond_A": 2.109, "bader_charge_e": 2.64}, "O": {"coordination": 3.4, "bond_A": 2.106, "bader_charge_e": -1.36}}, "mean_anion_shifts_from_fluorite_A": {"tetragonal_along_a": 0.32, "polar_along_c": 0.933, "antipolar_along_c": 0.932}, "mean_stress_in_the_plane_GPa": -9.6}, "gap_eV": {"r²SCAN+rVV10": 1.71, "HSE06": 2.29}}}, "changes": {"from": "HfO2 with uncompensated vacancies on 3.12% of the O sites, as a (001) film at 0% biaxial strain", "the barrier to uniform reversal by the tetragonal structure, in meV per formula unit": {"r²SCAN+rVV10": -0.8, "PBEsol": -2.6, "LDA": -5.6, "HSE06": -2.9, "methods_agree_on_the_sign": "too close to tell among these, but there is no value in r²SCAN", "note": "The other case's record lists a doubt on this."}, "the barrier to uniform reversal with the layers changing roles, in meV per formula unit": {"r²SCAN+rVV10": -0.9, "LDA": -5.7, "HSE06": -3.0, "methods_agree_on_the_sign": "too close to tell among these, but there is no value in r²SCAN and PBEsol", "note": "The other case's record lists a doubt on this."}, "the barrier to uniform reversal across the cation planes, in meV per formula unit": {"r²SCAN+rVV10": -12.9, "r²SCAN": -16.6, "PBEsol": -15.3, "LDA": -10.5, "HSE06": -25.4, "methods_agree_on_the_sign": "yes"}, "the barrier on the lowest free path found, in meV per formula unit": {"r²SCAN+rVV10": -5.8, "r²SCAN": -5.7, "PBEsol": -4.2, "LDA": -4.4, "HSE06": -6.4, "methods_agree_on_the_sign": "yes"}, "the polarisation that reverses by the tetragonal structure, in μC/cm²": {"r²SCAN+rVV10": 5.7, "r²SCAN": 6.1, "PBEsol": 5.4, "LDA": 4.9, "methods_agree_on_the_sign": "yes"}, "the polarisation that reverses across the cation planes, in μC/cm²": {"r²SCAN+rVV10": -0.6, "r²SCAN": -1.1, "PBEsol": -0.5, "LDA": 0.2, "methods_agree_on_the_sign": "too close to tell"}}, "r²SCAN+rVV10_structure_at_the_top_by_the_tetragonal_structure": {"cell_A": [[10.251, 0.0, 0.0], [0.0, 9.829, 0.0], [0.006, -0.007, 10.21]], "fractional_positions": {"Hf": "0.0043 0.0002 0.0116; 0.0090 0.0035 0.5113; 0.9943 0.2505 0.2655; 0.9934 0.2486 0.7624; 0.0067 0.5023 0.0103; 0.0083 0.5059 0.5129; 0.9942 0.7465 0.2625; 0.9932 0.7473 0.7616; 0.2408 0.0077 0.2562; 0.2432 0.0029 0.7633; 0.2497 0.2468 0.0174; 0.2609 0.2455 0.5088; 0.2461 0.5028 0.2624; 0.2444 0.5026 0.7618; 0.2577 0.7488 0.0107; 0.2601 0.7471 0.5118; 0.4981 0.0049 0.0191; 0.5096 0.0050 0.5105; 0.4907 0.2389 0.2548; 0.4925 0.2468 0.7653; 0.5052 0.5002 0.0136; 0.5075 0.5011 0.5121; 0.4970 0.7483 0.2629; 0.4946 0.7486 0.7634; 0.7475 0.0027 0.2625; 0.7422 0.0014 0.7633; 0.7556 0.2473 0.0129; 0.7575 0.2465 0.5136; 0.7440 0.5029 0.2636; 0.7419 0.5020 0.7632; 0.7540 0.7476 0.0113; 0.7559 0.7473 0.5129", "O": "0.1083 0.1327 0.3850; 0.1459 0.1368 0.6404; 0.1015 0.1374 0.8978; 0.0982 0.3746 0.1472; 0.1589 0.3863 0.4045; 0.0892 0.3912 0.6581; 0.1556 0.3891 0.9040; 0.1451 0.6326 0.1417; 0.1081 0.6341 0.3901; 0.1448 0.6363 0.6411; 0.1049 0.6361 0.8924; 0.0932 0.8932 0.1604; 0.1616 0.8896 0.4104; 0.0891 0.8922 0.6607; 0.1555 0.8881 0.9075; 0.3590 0.1125 0.3848; 0.3949 0.1147 0.6410; 0.3507 0.1152 0.8982; 0.3449 0.3597 0.1575; 0.4120 0.3577 0.4070; 0.3396 0.3609 0.6554; 0.4041 0.3637 0.9060; 0.3939 0.6202 0.1412; 0.3570 0.6125 0.3906; 0.3960 0.6158 0.6414; 0.3544 0.6169 0.8918; 0.3483 0.8765 0.1498; 0.4138 0.8567 0.4120; 0.3391 0.8604 0.6609; 0.4059 0.8632 0.9060; 0.6427 0.1314 0.1416; 0.6083 0.1372 0.3904; 0.6446 0.1333 0.6415; 0.6012 0.1308 0.8928; 0.5926 0.3860 0.1586; 0.6646 0.3947 0.4151; 0.5887 0.3879 0.6606; 0.6553 0.3846 0.9074; 0.6450 0.6326 0.1415; 0.6061 0.6357 0.3909; 0.6455 0.6332 0.6412; 0.6037 0.6303 0.8917; 0.5955 0.8857 0.1547; 0.6607 0.8893 0.4045; 0.5916 0.8861 0.6526; 0.6537 0.8829 0.9023; 0.9018 0.1185 0.1417; 0.8579 0.1178 0.3907; 0.8959 0.1158 0.6410; 0.8522 0.1151 0.8920; 0.8424 0.3623 0.1585; 0.9102 0.3638 0.4094; 0.8397 0.3601 0.6605; 0.9056 0.3616 0.9083; 0.8960 0.6154 0.1419; 0.8575 0.6187 0.3903; 0.8940 0.6155 0.6409; 0.8546 0.6150 0.8919; 0.8449 0.8641 0.1533; 0.9091 0.8645 0.4049; 0.8410 0.8619 0.6562; 0.9048 0.8618 0.9046"}}, "run_times": ["tighter r²SCAN+rVV10 relaxations of the phases in our DFT code, 7 runs (94 atoms): 70 to 177 s each on 8 vCPUs (AMD EPYC, Intel Xeon).", "one route's r²SCAN+rVV10 relaxations and elastic bands in our DFT code, with starts and steps from PET-MAD, 3 runs (94 atoms): 2,854 to 5,307 s each on 8 vCPUs (Intel Xeon).", "a search for paths with PET-MAD, and its r²SCAN+rVV10 saddles in our DFT code, 2 runs (94 atoms): 985 to 1,197 s each on 16 vCPUs (AMD EPYC, Intel Xeon).", "r²SCAN+rVV10 single points in our DFT code, with a search for lower electronic states and Bader charges (94 atoms): 19,633 s on 8 vCPUs (Intel Xeon).", "the phases, bands and saddle relaxed again in r²SCAN, in our DFT code, with steps from PET-MAD (94 atoms): 3,691 s on 8 vCPUs (Intel Xeon).", "tighter r²SCAN relaxations of the phases in our DFT code (94 atoms): 673 s on 8 vCPUs (Intel Xeon).", "r²SCAN single points in our DFT code, with a search for lower electronic states (94 atoms): 1,118 s on 8 vCPUs (Intel Xeon).", "the phases, bands and saddle relaxed again in PBEsol, in our DFT code, with steps from PET-MAD (94 atoms): 2,331 s on 8 vCPUs (Intel Xeon).", "tighter PBEsol relaxations of the phases in our DFT code (94 atoms): 602 s on 8 vCPUs (Intel Xeon).", "PBEsol single points in our DFT code, with a search for lower electronic states (94 atoms): 301 s on 8 vCPUs (Intel Xeon).", "the phases, bands and saddle relaxed again in LDA, in our DFT code, with steps from PET-MAD (94 atoms): 4,536 s on 8 vCPUs (Intel Xeon).", "tighter LDA relaxations of the phases in our DFT code (94 atoms): 761 s on 8 vCPUs (Intel Xeon).", "LDA single points in our DFT code, with a search for lower electronic states (94 atoms): 240 s on 8 vCPUs (AMD EPYC).", "HSE06 single points in our DFT code, with a search for lower electronic states (94 atoms): 195 s on one H100.", "r²SCAN+rVV10 single points in our DFT code, with a search for lower electronic states and Berry phases (94 atoms): 3,886 s on 8 vCPUs (Intel Xeon).", "r²SCAN single points in our DFT code, with a search for lower electronic states and Berry phases (94 atoms): 9,387 s on 8 vCPUs (Intel Xeon).", "PBEsol single points in our DFT code, with a search for lower electronic states and Berry phases (94 atoms): 1,435 s on 8 vCPUs (Intel Xeon).", "LDA single points in our DFT code, with a search for lower electronic states and Berry phases (94 atoms): 1,430 s on 8 vCPUs (Intel Xeon)."]}